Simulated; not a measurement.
{"formula": "Ag4SnTe5", "space_group": "I4/m", "property": "optical response and colour of a metal", "method": {"name": "r²SCAN+rVV10", "program": "dft", "known_error": "In our tests on 21 metals, its reflectance near 633 nm missed the measured one by 4 percentage points in the median, but by 19 to 28 in copper, TiN and AuAl₂, and in an earlier test by 38 in VN."}, "notes": ["The spectrum is that of independent particles, without local fields or spin–orbit coupling. The free electrons' damping isn't calculated, but taken as 0.1 eV. The transitions between bands are smeared by 0.1 eV, and their lifetimes, which would smooth peaks and dips, are left out.", "A reflectance is a flat surface's at normal incidence, and the colour is that of its mirror reflection in daylight. They and ε are means over polarisations. The film is free-standing and has that mean ε, and the sunlight is AM1.5G. The sphere is far smaller than the wavelength, and a value for a range is a mean over photon energy. The dip is the lowest clear local minimum from 390 to 750 nm, and its place is only rough.", "r²SCAN+rVV10 puts the filled d bands of Ag too high, so any transitions from them begin too low, in a true metal by some tenths of an eV.", "The lowest plasmon is taken as the first energy at which ε₁ rises through zero with an ε₂ under 2, or under 5 if that zero is sharp. The strongest peak of energy loss can lie far higher. Over 8 eV ε₁ often grazes zero, so the plasmon can be many eV wide, and another zero could have counted. Its energy hasn't been tested against measurement."], "values": {"unscreened_plasma_energy_of_free_electrons_eV": 4.56, "least_unscreened_plasma_energy_over_polarisations_eV": 4.28, "polarisation_of_plasmon_and_onset": "along c", "lowest_plasmon_eV": 14.68, "interband_onset_eV": null, "reflectance_percent": {"450 nm": 32, "550 nm": 45, "633 nm": 53, "650 nm": 53}, "permittivity_at_633_nm": {"ε1": -3.8, "ε2": 11}, "dip_in_reflectance": {"wavelength_nm": 460, "reflectance_percent": 32}, "interband_ε2": {"0.5 eV": 89, "0.75 eV": 36, "1 eV": 18, "1.25 eV": 12, "1.5 eV": 9.7, "2 eV": 10, "3 eV": 12, "5 eV": 6.1}, "plasmonic_quality_−ε1/ε2_at_633_nm": 0.35, "colour_CIELAB": {"L*": 73, "a*": 4, "b*": 15, "C*": 15}, "sunlight_absorbed_by_an_opaque_piece_percent": 40, "daylight_through_a_10_nm_film_percent": 43, "width_of_hyperbolic_range_eV": 0.0, "absorption_of_a_small_sphere_in_water_um2_per_um3": {"400 to 700 nm": 21, "700 to 1350 nm": 8.0}, "mean_interband_ε2_from_800_to_2500_nm": 26}, "structure": {"cell": {"a": 9.3, "c": 5.868}, "sites": [["Ag", "8h", 0.2046, 0.3926, 0], ["Sn", "2a", 0, 0, 0], ["Te", "2b", 0, 0, 0.5], ["Te", "8h", 0.0953, 0.693, 0]], "relaxed_in": "r²SCAN+rVV10", "starting_structure": "a calculated one from the Alexandria database"}, "ground_state": {"method": "r²SCAN+rVV10", "program": "dft", "energy_above_hull_meV_per_atom": 37, "magnetic_order": "none"}, "notes_on_the_results": {"notes": ["The free electrons' plasma energy is 4.56 eV (4.3 across c and 5.1 along c). The plasmon is given for light polarised along c, where the crystal conducts best. That polarisation's ε₁ first rises through zero at 2.46 eV, but with an ε₂ of 8.9 that is too damped to count as a plasmon. The lowest zero that is sharp, or has little loss, is the plasmon at 14.68 eV.", "Up to 8 eV, the mean ε₂ of the transitions between bands has local peaks of 15 at 3.3 eV and 4.4 at 7.3 eV. For light polarised along c, the ε₂ of the transitions between bands is already over 1 at 0.3 eV, the lowest energy that is looked at, so no onset is given. A clear window, in which it stays under 1 just above the plasmon, is looked for only where the plasmon lies under 5 eV.", "At 633 nm, depending on the polarisation, it reflects 55% across c and 49% along c, a contrast of 6 points.", "Between 0.5 and 5 eV, a small sphere of it in water absorbs with its most prominent peak at 2.40 eV, where its cross-section for each volume is 30 μm² per μm³ and ε is −0.53 + 6.7i for the polarisation that absorbs most. By 5 eV that cross-section has risen further, to 88. The sphere's plasmon needs ε₁ near −3.5 and a small ε₂.", "From 6.55 eV to 6.94 eV, ε₁ is negative for one polarisation and positive for another, and that is the widest of several such stretches. But to count as hyperbolic it has to be larger in size than ε₂ in both, and no such range is 0.05 eV wide. Within that stretch it comes nearest at 6.61 eV, where ε is −0.17 + 3.3i across c and 0.17 + 3.3i along c."]}, "run_times": {"this_property": ["r²SCAN+rVV10 single point with independent-particle optics (10 atoms, 256 k-points, 128-point k-mesh for the optics, 158 bands, k·p interpolation between the k-points): 96 s on 4 vCPUs (AMD EPYC)."]}}